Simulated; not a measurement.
{"step": "CH3N(CH2)CH3* → CH3N(CH)CH3* + H*", "face": "RhAl(110)", "about": "Part of a network of reactions for the thermal atomic layer deposition of RhAl on itself. The slab was cut from the crystal at rev-vdW-DF2's lattice (a = 2.990 Å), and is 6.4 Å thick, with its lowest 50% of atoms held and Al and Rh outermost. In rev-vdW-DF2 it had the lowest surface energy of 8 endings of 5 low-index faces that aren't polar, each in its smallest cell, at chemical potentials midway between those of the film's equilibria with its two neighbouring solids. In rev-vdW-DF2's tests of this slab with Cl, CO and an adatom, a finer k-mesh than the energies' moved an energy of adsorption by up to 0.04 eV (2.3%), a wider cell (where the site was the same) by 0.009 eV (0.5%), and more held layers by 0.06 eV (3.7%), where the percentages are of those energies' mean size.", "method": "Plane-wave PAW DFT in our DFT code. rev-vdW-DF2 made the structures and vibrations, from starts that learned potentials proposed, and r²SCAN+rVV10, optB88-vdW and RPBE are single points on those structures. optB88-vdW is close kin to rev-vdW-DF2, so their agreement shows little, and RPBE has no dispersion, so it binds large fragments too weakly. A star marks what is adsorbed. Each fragment is alone in its cell on a clean face, where a film that grows is crowded and rough. Energies are electronic, with no zero-point energy unless they say so. The slab is Al32Rh32, with its lowest 32 atoms held, in a cell of 1.01 nm² by 25 Å, with a dipole correction. Its k-mesh is 2×2 shifted for structures and 3×3 for energies, which are extrapolated from a Gaussian smearing of 0.2 eV. Each energy had a search for lower electronic states. rev-vdW-DF2's also tested for a magnet, and the other methods have spin only where it found one. Wavenumbers are with the slab held still, so by the reduced mass the stretch of a bond to one of its atoms is too low, by up to about half where that atom is much the lighter. Reactants and products are each at their lowest found, and apart, from runs that aren't among those timed here. Atoms count as bonded within 1.22 times the sum of their covalent radii plus 0.1 Å, and hollows of different stacking aren't told apart.", "search": "The learned potential PET-MAD began 18 scans and 40 guesses with the bonds half made, and refined the lowest, which it also tried at 24 other places. Another learned potential climbed from 32 copies of the lowest tops. DFT tried 2 of the lowest paths, and a lower one may exist. Moves between sites and conformers are taken to be faster than the step. One calculator jumped between all these structures, which is the likely cause of any warning on its trajectory's energy.", "known_errors": ["Against 15 barriers of small molecules on Ru, Rh, Ir and NiAl, derived from measurements (three are those of functionals that match molecular beams, one of them RPBE), the mean absolute error was 0.41 eV (46% of the mean size) in rev-vdW-DF2, 0.50 (55%) in r²SCAN+rVV10, 0.35 (39%) in optB88-vdW and 0.16 (18%) in RPBE. On average rev-vdW-DF2 put the 7 from the gas 0.56 eV (77%) too low, the 5 splittings on the surface 0.29 eV (31%) too low and the 3 recombinations 0.28 eV (22%) too high. In rev-vdW-DF2, 29 differences between them of over 0.2 eV (0.87 on average) were 58% off, and 86% had the right sign. So rev-vdW-DF2 missed our pass mark (0.2 eV and 25%, with differences under 50% off and 85% right in sign). RPBE met it. Trends between faces are barely tested. No measured case had a halogen, a precursor or a large ligand, or was on Mo or a silicide.", "A random 162 steps were searched again on PET-MAD alone, about three times as hard and from another seed. In rev-vdW-DF2 its top was over 0.1 eV lower (about 14% of a typical barrier) in 24, and that much higher in 11. Only 10 of the lower ones were converged saddles that lead to the products, and those were at most 0.5 eV lower.", "As a test of the program alone, VASP made r²SCAN+rVV10 single points on the same structures for 1099 steps of smaller fragments without spin. Its barriers differed from our DFT code's by a mean 0.004 eV (0.6% of their mean size), and by at most 0.03."], "outcome": "The top is a saddle that was converged on DFT's forces, with a negative curvature along its mode. DFT relaxations from its two sides gave the structures before and after it. Those could stop at 0.05 eV/Å, so either may be a shelf and no true minimum.", "top_above_the_reactants_eV": {"rev-vdW-DF2": 0.68, "r²SCAN+rVV10": 0.69, "optB88-vdW": 0.8, "RPBE": 0.74, "range": "0.12 eV, 16% of their mean size (0.12 eV without RPBE)"}, "reaction_energy_eV": {"rev-vdW-DF2": 0.15, "r²SCAN+rVV10": 0.1, "optB88-vdW": 0.24, "RPBE": -0.1, "range": "0.34 eV, 231% of their mean size (0.14 eV without RPBE)", "signs": "differ, but only by RPBE's"}, "rates": {"about": "By transition-state theory, at kT/h over the highest in free energy of the top and the two sides, with no tunnelling, diffusion or count of equivalent paths. Where two fragments meet, a constant is per site, and is to be multiplied by both coverages. The adsorbate's atoms vibrate harmonically on a rigid slab, with imaginary modes and those under 50 cm⁻¹ raised to that, which understates the entropy of what is loosely bound.", "°C": [200, 300, 400], "forward": {"rev-vdW-DF2_zero_point_change_to_the_top_eV": -0.16, "rev-vdW-DF2_prefactor_over_the_top_at_300_°C_per_s": "5.0e+12", "log10_rate_constant_per_s": {"rev-vdW-DF2": [7.1, 8.1, 8.8], "r²SCAN+rVV10": [7.0, 8.1, 8.8], "optB88-vdW": [5.8, 7.1, 8.0], "RPBE": [6.4, 7.5, 8.4], "range": [1.3, 1.0, 0.8], "range_without_RPBE": [1.3, 1.0, 0.8]}}, "backward": {"rev-vdW-DF2_zero_point_change_to_the_top_eV": 0.0, "rev-vdW-DF2_prefactor_over_the_top_at_300_°C_per_s": "2.8e+11", "log10_rate_constant_per_s": {"rev-vdW-DF2": [5.7, 6.7, 7.4], "r²SCAN+rVV10": [5.1, 6.3, 7.0], "optB88-vdW": [5.5, 6.5, 7.3], "RPBE": [2.5, 4.1, 5.2], "range": [3.2, 2.6, 2.2], "range_without_RPBE": [0.6, 0.4, 0.4]}}}, "in_rev-vdW-DF2": {"apart": {"CH3N(CH2)CH3*": "C to 1 Rh; N to 1 Al", "CH3N(CH)CH3*": "C to 1 Rh", "H*": "H to 1 Al and 2 Rh"}, "along_the_path": {"before": {"eV_against_the_top_on_the_structures_mesh": -0.75, "parting_C1–H2_Å": 1.1, "bonded": "C to 1 Rh; N to 1 Al"}, "top": {"eV_against_the_top_on_the_structures_mesh": 0.0, "parting_C1–H2_Å": 1.67, "bonded": "C to 1 Al and 2 Rh; H to 1 Rh; N to 1 Al"}, "after": {"eV_against_the_top_on_the_structures_mesh": -0.47, "parting_C1–H2_Å": 3.1, "bonded": "C to 1 Al and 2 Rh; H to 2 Rh; N to 1 Al"}}, "at_the_top": {"bonds_to_the_slab_Å": {"C1–Rh(s)": [2.13, 2.18], "C1–Al(s)": [2.45], "H2–Rh(s)": [1.62], "N4–Al(s)": [2.06]}, "own_bonds_Å": {"C1–N4": 1.5, "N4–C5": 1.48, "N4–C9": 1.48}, "bader_charge_e": -0.51, "bader_charges_e": {"C1": -0.06, "N4": -1.12, "C5": 0.28, "C9": 0.29}, "work_function_eV": {"clean": 5.05, "with_it": 4.04}, "d_band_centre_of_the_bonded_atoms_when_clean_eV": -1.61, "largest_move_of_a_slab_atom_Å": 0.25, "wavenumbers_cm-1": "775i 105 118 163 209 213 256 273 369 453 477 541 570 781 906 925 984 1068 1118 1137 1187 1250 1369 1400 1408 1426 1429 1451 1873 2912 2912 2917 2996 3002 3033 3036", "structure_Å": "C1 0.00 0.00 1.57; H2 0.55 1.58 1.61; H3 -0.69 0.29 2.39; N4 1.14 -0.79 2.15; C5 0.63 -1.91 2.97; H6 -0.13 -2.46 2.41; H7 0.17 -1.52 3.90; H8 1.46 -2.58 3.22; C9 2.06 -0.01 3.01; H10 1.53 0.36 3.90; H11 2.89 -0.66 3.32; H12 2.47 0.84 2.46; Al(s) 1.66 -1.15 0.19; Rh(s) -1.00 -0.91 -0.08; Rh(s) 0.62 1.38 0.00"}}, "run_times": ["a search for a fragment's poses with the learned potential PET-MAD (76 atoms): 334 s on 16 vCPUs (Intel Xeon).", "a search for a step's saddles with the learned potential PET-MAD (76 atoms): 600 s on 16 vCPUs (Intel Xeon).", "rev-vdW-DF2 search for a saddle and its ends in our DFT code, with the learned potential PET-MAD choosing the steps (76 atoms): 561 s on 16 vCPUs (Intel Xeon).", "rev-vdW-DF2 relaxation of a slab in our DFT code (64 atoms): 21 s on 16 vCPUs (AMD EPYC).", "rev-vdW-DF2 single point on a slab in our DFT code, with a search for lower electronic states, 3 runs (64 to 76 atoms): 12 to 336 s each on 16 vCPUs (AMD EPYC, Intel Xeon).", "r²SCAN+rVV10 single point on a slab in our DFT code, with a search for lower electronic states, 2 runs (64 to 76 atoms): 72 to 241 s each on 16 vCPUs (AMD EPYC, Intel Xeon).", "optB88-vdW single point on a slab in our DFT code, with a search for lower electronic states, 2 runs (64 to 76 atoms): 21 to 182 s each on 16 vCPUs (AMD EPYC, Intel Xeon).", "RPBE single point on a slab in our DFT code, with a search for lower electronic states, 2 runs (64 to 76 atoms): 18 to 44 s each on 16 vCPUs (AMD EPYC, Intel Xeon).", "searches for saddles and their ends with a learned potential, and not DFT (76 atoms): 19 s on one shared H100.", "rev-vdW-DF2 force constants of an adsorbate by finite differences in our DFT code, 2 runs (76 atoms): 978 to 1,323 s each on 16 vCPUs (Intel Xeon)."]}